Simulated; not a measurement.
{"formula": "AgCuHgGeTe4", "space_group": "I-4", "property": "surface energy and work function", "of": {"face": "(0 0 1)", "terminations": ["half a plane of AgCu, with 2 Te at 1.42 Å beneath it as cut", "half a plane of AgCu, with 2 Te at 1.42 Å beneath it as cut"]}, "method": {"name": "r²SCAN+rVV10 on a slab", "program": "dft", "known_error": "In our r²SCAN tests, work functions were 0.2 eV too low on average and up to 0.7 (37 faces of 16 crystals), and five elements' mean surface energies within 21% of measurement; compounds' are untested."}, "notes": ["The surface stress is rough: in our test on one face of a metal, it went from 0.8 to 1.9 N/m with the mesh and the thickness.", "The cut leaves half of one plane on each side, and a face that ends in a whole plane can have very different values.", "The cut breaks 5.1 Ag–Te (2.74 Å) and 5.1 Cu–Te (2.54 Å) bonds per nm², for the two new faces together.", "The slab's two sides end in the same planes, but their atoms may lie differently, so its energy and stress are their means, and any pair of numbers has one for each.", "The slab is bare and stoichiometric. A learned potential (PET-OMat) chose its cut and starting positions, from which r²SCAN+rVV10 relaxed it, with its middle held. A reconstruction may have been missed, and no other thickness was tried.", "The values leave out spin–orbit coupling.", "The remaining notes are on the crystal's structure and ground state.", "r²SCAN+rVV10 puts Cu's and Ag's filled d levels too high, so such a compound's gap is typically 0.6 to 1.1 eV too narrow, and can close."], "caution": "Some of these results are doubtful; see the notes after them.", "values": {"mean_surface_energy_J_per_m2": 0.52, "work_function_eV": null, "mean_tensile_surface_stress_averaged_over_directions_N_per_m": 0.2, "outer_atoms_move_out_from_slab_middle_A": [{"Ag": -0.94, "Cu": -1.08}, {"Ag": -0.96, "Cu": -1.1}]}, "structure": {"cell": {"a": 6.292, "c": 12.058}, "sites": [["Ag", "2a", 0, 0, 0], ["Cu", "2b", 0, 0, 0.5], ["Hg", "2c", 0, 0.5, 0.25], ["Ge", "2d", 0, 0.5, 0.75], ["Te", "8g", 0.2211, 0.2521, 0.6177]], "relaxed_in": "r²SCAN+rVV10", "starting_structure": "a calculated one from the Open Quantum Materials Database", "slab": {"atoms": 48, "thickness_A": 18.1, "surface_cell": {"a": 6.29, "b": 12.58, "gamma": 90.0}}}, "ground_state": {"method": "r²SCAN+rVV10", "program": "dft", "energy_above_hull_meV_per_atom": 8, "magnetic_order": "none"}, "notes_on_the_results": {"notes": ["The crystal has next to no gap, but the slab has one of 0.23 eV, and its Fermi level is taken at the middle of that. So its levels are unreliable, and aren't given as values.", "Relaxing moves Cu atoms by up to 1.1 Å, so the values are of a face that has rearranged, and may no longer end as it was cut.", "Another cut of this face gives 0.64 J/m², as the mean of its two sides.", "Another cut of this face gives 0.55 J/m², as the mean of its two sides."]}, "run_times": {"this_property": ["The learned potential PET-OMat, first guess at the structure, which DFT may not use (8 atoms): 9 s on 4 vCPUs (AMD EPYC).", "The learned potential PET-OMat, screening and relaxations of candidate slabs, 3 runs (at most 112 atoms): from 64 s (1 face) to 5.7 min (14 faces) on 16 vCPUs, summing to 8.6 min.", "r²SCAN+rVV10 relaxation in a fixed cell, 7 runs (cell with vacuum): from 86 s (24 atoms, 25 k-points, 5 steps) to 9.6 min (48 atoms, 18 k-points, 19 steps) on 16 vCPUs, summing to 32 min.", "r²SCAN+rVV10 single point, 11 runs: from 59 s (8 atoms, 891 k-points) to 3.8 min (48 atoms, 45 k-points, cell with vacuum) on 16 vCPUs, summing to 24 min.", "r²SCAN+rVV10 single point (8 atoms, 864 k-points): 2.7 min on 4 vCPUs (AMD EPYC 9R45).", "r²SCAN+rVV10 single point with band energies, 4 runs (cell with vacuum): from 2.6 min (24 atoms, 72 k-points, bands at 20 k-points) to 5.4 min (48 atoms, 40 k-points, bands at 17 k-points) on 16 vCPUs (AMD EPYC), summing to 18 min.", "Together these used 22 vCPU-hours.", "These runs were for 7 cuts of its faces together."]}}